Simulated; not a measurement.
{"formula": "Pt4Cu2In2B", "space_group": "I4/mmm", "property": "electric field gradients and quadrupole couplings", "method": {"name": "r²SCAN", "program": "dft", "known_error": "These runs use's own PAW data, which differ from the ground state's."}, "notes": ["The gradients are for atoms at rest. Vzz is the tensor's principal value of largest size. A coupling is the size of eQVzz/h, for the isotope's tabulated quadrupole moment Q (Stone, IAEA, INDC(NDS)-0833, 2021).", "Spin–orbit coupling is left out, which can move the gradients at and beside Pt and In. In our tests it moved some heavy elements' by next to nothing, and Bi's in Bi₂Se₃ by over half.", "We haven't compared a gradient at Pt with measurement, so the known error doesn't cover it."], "caution": "Some of these results are doubtful; see the notes after them.", "values": {"sites": {"Pt": {"Vzz_1e21_V_per_m2": -9.72, "asymmetry": 0.65, "Vzz_axis": "at right angles to c (towards a neighbouring B)"}, "Cu": {"Vzz_1e21_V_per_m2": -1.36, "asymmetry": 0.0, "isotope": "63Cu", "quadrupole_coupling_size_MHz": 7.21, "highest_NQR_line_MHz": 3.61}, "In": {"Vzz_1e21_V_per_m2": -4.87, "asymmetry": 0.0, "isotope": "115In", "quadrupole_coupling_size_MHz": 91.0, "highest_NQR_line_MHz": 15.2}, "B": {"Vzz_1e21_V_per_m2": 1.28, "asymmetry": 0.0, "isotope": "11B", "quadrupole_coupling_size_MHz": 1.25, "highest_NQR_line_MHz": 0.626}}}, "structure": {"cell": {"a": 5.744, "c": 8.072}, "sites": [["Pt", "8h", 0.2545, 0.2545, 0], ["Cu", "4e", 0, 0, 0.2657], ["In", "4d", 0, 0.5, 0.25], ["B", "2a", 0, 0, 0]], "relaxed_in": "r²SCAN", "starting_structure": "a calculated one from the Alexandria database"}, "ground_state": {"method": "r²SCAN", "program": "dft", "energy_above_hull_meV_per_atom": 58, "magnetic_order": "none"}, "notes_on_the_results": {"notes": ["By Löwdin's projections in the DFT code, Pt's d orbitals hold 9.01 electrons, and dxy + dx²−y² − (dxz + dyz)/2 − dz² is +0.21, with z along the axis of Vzz. These counts move charge from anions to cations, so they compare only between sites with like neighbours, and to about 0.03 electron. A positive imbalance makes Vzz more positive, but uneven p orbitals, which aren't counted, often outweigh it.", "The gradient at Pt is what is left of large parts that cancel.", "At Cu, In and B, a coarser mesh of k-points may change the gradient by up to a quarter, or by 0.04 × 10²¹ V/m² where it is small.", "The remaining notes are on the crystal's structure and ground state.", "Spin–orbit coupling takes the ground state's density of states at the Fermi level from 0.40 to 0.28 per eV per atom."]}, "run_times": {"this_property": ["r²SCAN single point with electric field gradients (9 atoms, 14×14×14 k-mesh): 43 s on 4 vCPUs (Intel Xeon).", "r²SCAN single point with electric field gradients on a coarser k-mesh as a check (9 atoms, 11×11×11 k-mesh): 35 s on 4 vCPUs (Intel Xeon).", "r²SCAN single point (9 atoms, 9×9×9 k-mesh): 23 s on 4 vCPUs (AMD EPYC).", "Together these used 6.7 vCPU-minutes."]}}